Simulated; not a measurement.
{"formula": "RbNbO3", "space_group": "Amm2", "property": "band gap", "method": {"name": "HSE06, without phonons or spin–orbit coupling, but for the values that name the coupling", "program": "dft", "known_error": "In our tests on 25 oxides of early transition metals to which it gave 2 to 4 eV, HSE06 missed the measured gap, mostly an edge of absorption, by 0.4 eV on average, and was usually too wide."}, "notes": ["Coordinates of k are in the reciprocal axes of the conventional cell.", "The remaining notes are on the crystal's structure and ground state.", "The measured crystal that matches it was made under high pressure, and may be only metastable at normal pressure.", "A real form can lie above another if it is made at high pressure or temperature. DFT can also misrank two forms, as r²SCAN puts rutile above anatase, and hcp Co above bcc."], "caution": "The crystal's structure or ground state is in some doubt; see the notes after the results.", "structure": {"cell": {"a": 3.981, "b": 5.865, "c": 5.907}, "sites": [["Rb", "2a", 0, 0, 0], ["Nb", "2b", 0.5, 0, 0.4781], ["O", "2a", 0, 0, 0.5239], ["O", "4e", 0.5, 0.2395, 0.2741]], "relaxed_in": "r²SCAN", "starting_structure": "a measured one from the Crystallography Open Database"}, "values": {"band_gap_eV": 3.76, "gap_type": "indirect", "valence_top_at": "zone-boundary point k = (0.5, 0, 1)", "conduction_bottom_at": "Γ", "least_direct_gap_eV": 4.65, "least_direct_gap_at": "Γ", "band_gap_with_spin_orbit_eV": 3.76}, "ground_state": {"method": "r²SCAN", "program": "dft", "energy_above_hull_meV_per_atom": 28, "band_gap_eV": 2.81, "magnetic_order": "none"}, "notes_on_the_results": {"notes": ["Spin–orbit coupling doesn't change the gap in r²SCAN on this structure, and so is taken not to change HSE06's.", "The remaining notes are on the crystal's structure and ground state.", "The crystal lies 28 meV per atom above another structure of this formula, a measured one (COD 1530739) in space group P-1."]}, "run_times": {"this_property": ["HSE06 single point with band energies (5 atoms, 128 k-points, bands at 2 k-points): 8 s on 16 vCPUs (AMD EPYC).", "r²SCAN+SOC single point with band energies (5 atoms, 128 k-points, with a search for the band edges over many further k-points): 9 s on 16 vCPUs (AMD EPYC).", "Together these used 4.5 vCPU-minutes.", "Of these, the runs added for a study of the band edges with spin–orbit coupling (methods run: r²SCAN+SOC) used 2.4 vCPU-minutes.", "A calculation may also rest on runs that weren't added for it."]}}